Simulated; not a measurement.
{"formula": "C2H6TeI2", "space_group": "C2/c", "property": "refractive index and optical absorption", "method": {"name": "r²SCAN+rVV10 by independent particles, moved to HSE06's gap, without excitons, local fields, phonons or spin–orbit coupling", "program": "dft", "known_error": "In our tests on three crystals of molecules or rare-gas atoms the refractive index was 6 to 9% too high, partly because their relaxed cells are denser than the measured ones."}, "notes": ["Local fields, which are strong in a molecule or a molecular ion, would lower the index most along its bonds, and can halve the birefringence. If p, d or f levels of Te and I form a band edge, spin–orbit coupling mixes them, which can brighten a weak or forbidden transition, though not one that parity forbids, and can shrink the spread between polarisations.", "The onsets rest on HSE06's gap, which is too narrow in such crystals, and leave out excitons, which lower a real edge and so take back much of that error, or reverse it. In our two tests, that gap lay 0.3 and 0.4 eV above the measured edge of absorption.", "Coordinates of k are in the reciprocal axes of the conventional cell.", "The remaining notes are on the crystal's structure and ground state.", "With spin–orbit coupling a gap in r²SCAN+rVV10 is usually too narrow, so it needn't be nearer the real one than the gap without."], "caution": "Some of these results are doubtful; see the notes after them.", "structure": {"cell": {"a": 7.226, "b": 15.321, "c": 7.258, "beta": 96.48}, "sites": [["C", "8f", 0.1607, 0.1774, 0.1183], ["H", "8f", 0.0749, 0.2007, -0.0044], ["H", "8f", 0.1971, 0.2295, 0.2175], ["H", "8f", 0.2161, 0.3569, 0.9176], ["Te", "4e", 0, 0.0841, 0.25], ["I", "8f", 0.2069, 0.4094, 0.4345]], "relaxed_in": "r²SCAN+rVV10", "starting_structure": "a measured one from the Crystallography Open Database"}, "values": {"refractive_index_at_long_wavelengths": 2.32, "electronic_permittivity": 5.39, "refractive_index_at_589_nm": 2.94, "refractive_index_at_589_nm_by_polarisation": {"along b": 1.93, "at 40° from a": 1.95, "at 46° from c": 4.29}, "birefringence_at_long_wavelengths": 1.156, "birefringence_at_589_nm": 2.359, "abbe_number": null, "onset_of_direct_absorption_at_1_per_μm_eV": 2.34, "onset_above_band_gap_eV": 0.12, "onset_of_direct_absorption_at_10_per_μm_eV": 2.41, "direct_absorption_at_589_nm_per_μm": 0, "efficiency_of_an_ideal_solar_cell_0.5_μm_thick_by_direct_absorption_percent": 15.4}, "ground_state": {"method": "r²SCAN+rVV10", "program": "dft", "energy_above_hull_meV_per_atom": 57, "magnetic_order": "none"}, "notes_on_the_results": {"notes": ["Every transition is moved up by 0.38 eV, which makes the least direct gap 2.25 eV, as in HSE06. That is also its band gap, to within 0.02 eV.", "The transition across r²SCAN+rVV10's least direct gap, at a point near k = (0.33, 1, 0.17), is weak: its Kane energy 2|p|²/m is 0.02 eV, as a mean over polarisations. The first transition at that point whose mean Kane energy is 1 eV or more lies 0.20 eV higher.", "Some polarisation reaches 1 per μm at 2.30 eV, and at 4.07 eV all of them do, a spread of 1.77 eV. The first polarisation lies at 46° from c and the last at 38° from a, 89° apart.", "Up to 9 eV, the mean ε₂, smoothed by 0.1 eV, has peaks of 11 at 2.7 eV, 3.5 at 5.3 eV and 3.9 at 7.7 eV.", "The mean index rises by 0.5661 from 656 to 486 nm, for an Abbe number of 3.4, which doesn't count, since the crystal absorbs at or near those wavelengths.", "Sunlight (AM1.5G) offers 10.1 mA/cm² above the band gap of 2.23 eV, of which a film 500 nm thick on a mirror, with no reflection at its front, absorbs 8.7. With only the radiative loss of a perfect absorber with that gap, a film's efficiency would be 15.4%.", "Spin–orbit coupling, which is left out, narrows the least direct gap by 0.14 eV, and may move the onsets by as much.", "The remaining notes are on the crystal's structure and ground state.", "In our tests on crystals of molecules, so narrow a gap in r²SCAN+rVV10 was typically 25 to 40% narrower than HSE06's, which may itself be too narrow."]}, "run_times": {"this_property": ["HSE06 single point with band energies (22 atoms, 36 k-points, bands at 5 k-points): 53 s on 16 vCPUs (Intel Xeon).", "r²SCAN+rVV10 single point with independent-particle optics (22 atoms, 45 k-points, 143 bands, k·p interpolation between the k-points): 28 s on 16 vCPUs (AMD EPYC).", "r²SCAN+rVV10 single point with independent-particle optics (22 atoms, 45 k-points, 1 k-point for the optics, 34 empty bands): 15 s on 16 vCPUs (AMD EPYC).", "Together these used 26 vCPU-minutes."]}}